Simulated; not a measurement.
{"formula": "Tl2MnF6", "space_group": "Fm-3m", "property": "band gap", "method": {"name": "HSE06, without phonons or spin–orbit coupling, but for the values that name the coupling", "program": "dft", "known_error": "In our tests on 44 magnetic insulators of 3d metals, HSE06 missed the measured gap, mostly an edge of absorption, by 0.7 eV on average, and was usually too wide."}, "notes": ["Whether the gap is direct is judged in the zone of the magnetic cell, which is twice as large as the crystal's primitive cell and folds its bands.", "Excitations within a partly filled d shell can absorb light far below this gap.", "That is with the moments along c, and is only an estimate, since a magnet's band edges may be other states in the two methods.", "The remaining notes are on the crystal's structure and ground state.", "r²SCAN+U can choose the wrong magnetic order, or give one to a crystal that really has none."], "values": {"band_gap_eV": 3.78, "gap_type": "indirect", "least_direct_gap_eV": 3.81, "band_gap_with_spin_orbit_eV": 3.77, "sizes_of_the_largest_moments_within_atomic_spheres_μB": {"Mn": 2.52}}, "structure": {"cell": {"a": 8.488}, "sites": [["Tl", "8c", 0.25, 0.25, 0.25], ["Mn", "4a", 0, 0, 0], ["F", "24e", 0.2137, 0, 0]], "relaxed_in": "r²SCAN+U (U = 1.7 eV on Mn)", "starting_structure": "a calculated one, made by putting other elements into a structure from the Materials Project or the Crystallography Open Database and relaxing it with the learned potential PET-OMat"}, "ground_state": {"method": "r²SCAN+U", "program": "dft", "energy_above_hull_meV_per_atom": 6, "band_gap_eV": 2.84, "band_gap_with_spin_orbit_eV": 2.83, "magnetic_order": "antiferromagnetic"}, "notes_on_the_results": {"notes": ["The gap with spin–orbit coupling is HSE06's, less the 0.01 eV that the coupling takes from the gap in r²SCAN+U on this structure.", "The remaining notes are on the crystal's structure and ground state.", "The crystal lies 6 meV per atom above another structure of this formula, one from our own calculations in space group P-3m1."]}, "run_times": {"this_property": ["HSE06 single point (18 atoms, 32 k-points, spin-polarised): 24 s on 16 vCPUs (AMD EPYC)."]}}